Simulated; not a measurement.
{"formula": "NiAu2F8", "space_group": "C2", "property": "electric field gradients and quadrupole couplings", "method": {"name": "r²SCAN+U+rVV10 (U = 2.4 eV on Ni)", "program": "our DFT code", "known_error": "These runs use our DFT code's usual PAW data, as the ground state did."}, "notes": ["The gradients are for atoms at rest. Vzz is the tensor's principal value of largest size. A coupling is the size of eQVzz/h, for the isotope's tabulated quadrupole moment Q (Stone, IAEA, INDC(NDS)-0833, 2021). A site's number counts its element's sites in the structure's order.", "Spin–orbit coupling is left out, which can move the gradients at and beside Au. In our tests it moved some heavy elements' by next to nothing, and Bi's in Bi₂Se₃ by over half.", "The gradients are those of the magnetic state, whose order, uneven filling of the orbitals or slight distortion can give a site a gradient or an asymmetry that the structure's symmetry forbids. Where it makes a site's atoms differ, the largest is given. An NQR line leaves out the hyperfine field of that order, which would split it.", "The remaining notes are on the crystal's structure and ground state.", "In our tests on five chlorides and bromides, the gap in r²SCAN with a U was up to 1.5 eV too narrow. We have tested no fluoride, whose gap may be several eV too narrow.", "With spin–orbit coupling a gap in r²SCAN+U+rVV10 is usually too narrow, so it needn't be nearer the real one than the gap without.", "r²SCAN+U+rVV10 can choose the wrong magnetic order, or give one to a crystal that really has none."], "values": {"sites": {"Ni": {"Vzz_1e21_V_per_m2": 3.28, "asymmetry": 0.1, "isotope": "61Ni", "quadrupole_coupling_size_MHz": 12.8, "highest_NQR_line_MHz": 6.44}, "Au": {"Vzz_1e21_V_per_m2": -28.4, "asymmetry": 0.27, "Vzz_axis": "at 90° to its shortest bond (to F)", "isotope": "197Au", "quadrupole_coupling_size_MHz": 376, "highest_NQR_line_MHz": 190}, "F1": {"Vzz_1e21_V_per_m2": 21.1, "asymmetry": 0.36}, "F2": {"Vzz_1e21_V_per_m2": 22.1, "asymmetry": 0.13}, "F3": {"Vzz_1e21_V_per_m2": 20.5, "asymmetry": 0.27}, "F4": {"Vzz_1e21_V_per_m2": 25.8, "asymmetry": 0.1}}}, "structure": {"cell": {"a": 11.191, "b": 5.324, "c": 5.1, "beta": 92.6}, "sites": [["Ni", "2a", 0, 0, 0], ["Au", "4c", 0.1894, 0.4461, 0.7652], ["F", "4c", 0.0408, 0.2647, 0.7454], ["F", "4c", 0.0924, 0.7566, 0.7872], ["F", "4c", 0.1559, 0.1103, 0.2077], ["F", "4c", 0.221, 0.6434, 0.2714]], "relaxed_in": "r²SCAN+U+rVV10 (U = 2.4 eV on Ni)", "starting_structure": "a calculated one from the Alexandria database"}, "ground_state": {"method": "r²SCAN+U+rVV10", "program": "our DFT code", "energy_above_hull_meV_per_atom": 48, "magnetic_order": "antiferromagnetic"}, "notes_on_the_results": {"notes": ["By Löwdin's projections in our DFT code, Au's d orbitals hold 8.82 electrons, and dxy + dx²−y² − (dxz + dyz)/2 − dz² is −0.92, with z along the axis of Vzz. These counts move charge from anions to cations, so they compare only between sites with like neighbours, and to about 0.03 electron. A positive imbalance makes Vzz more positive, but uneven p orbitals, which aren't counted, often outweigh it.", "The gradient at Au is less sure than the known error says. Those of linear gold(I) were 11 to 38% too small, and those of square-planar gold(III) up to 1.9 mm/s off, most of all where the measured one is near zero.", "The gradient at Ni is less sure than the known error says. In our repeats of gradients over 0.3 × 10²¹ V/m² that passed our other checks, our DFT code's and VASP's sizes differed by over a quarter at 17 of 48 sites of Ni, against 4% of the sites of most other elements.", "The remaining notes are on the crystal's structure and ground state.", "The crystal lies 48 meV per atom above another structure of this formula, a measured one (COD 1510404) in space group P2_1/c."]}, "run_times": {"this_property": ["Our DFT code, r²SCAN+U+rVV10 single point with electric field gradients (22 atoms, 144 k-points, spin-polarised): 44 s on 16 vCPUs (Intel Xeon).", "Our DFT code, r²SCAN+U+rVV10 single point (22 atoms, 144 k-points, spin-polarised): 69 s on 16 vCPUs (AMD EPYC).", "Together these used 30 vCPU-minutes."]}}